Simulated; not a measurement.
{"step": "Ga–H → H in one of that atom's back bonds", "site": "a dangling bond on Ga, backed by two As and one O", "place": "0.5 Å into the In₀.₅Ga₀.₅As from interface 2, the lower cation-terminated (001) face of In₀.₅Ga₀.₅As under Al₂O₃", "stack": "Al₂O₃ on cation-terminated In₀.₅Ga₀.₅As(001)", "series": ["H that leaves one passivated site, to end in a back bond (at H122, a dangling bond on Ga, backed by two As and one O) in a stack of Al₂O₃ on cation-terminated In₀.₅Ga₀.₅As(001), by the charge", "the step X–H → H in one of that atom's back bonds (X is the site's own atom), at the dangling bonds in a stack of Al₂O₃ on cation-terminated In₀.₅Ga₀.₅As(001)"], "model": "The clean cell has 262 atoms and is 11.8 × 11.7 Å in the plane. It repeats 19 Å of In₀.₅Ga₀.₅As and 13 Å of amorphous Al₂O₃, with no vacuum. The cell is a periodic stack of 19 Å of In₀.₅Ga₀.₅As(001), at its own r²SCAN lattice in the plane, and 13 Å of amorphous Al₂O₃, of about 3.2 g/cm³. The alloy is ordered, with In and Ga in alternate planes that are normal to the interface. The channel's two faces have 19 In–O, 14 Ga–O and 2 Ga–H bonds. The film has just enough oxygen to close every shell. The learned potentials NEP89 and PET-MAD melted the film and cooled it over about 140 ps, with restraints that kept the faces' chosen bonds, the layers and a small dipole, and kept it from crystallising. It was chosen from several such quenches for a clean gap and a weak field in the channel, in r²SCAN. r²SCAN made and undid 12 defects in it, to let it settle, and relaxed its atoms and its period. A real interface has many local structures, and this is only one model. The disorder of so small a cell leaves a built-in field of about 0.5 V/nm in the film, in HSE06, which shifts its levels with depth.", "method": "Plane-wave PAW DFT in our DFT code, with waves that fade out about a cutoff of 510 eV and end at 561, the one k-point (¼, ¼, ¼) and 0.01 eV of Gaussian smearing. A model of springs sketched routes for this step, with its possible partners and the sides from which they meet. A learned potential followed those, and proposed 2 routes. The meta-GGA r²SCAN took a single point at each one's top, and relaxed the ends of each, with all atoms free in a fixed lattice. It ran a climbing-image nudged elastic band of five inner images on 1 of them. The screened hybrid HSE06 then relaxed that route's ends and band again. The values in the double range-separated hybrid HISS are single points on HSE06's structures. The values in the GGA RPBE are single points on r²SCAN's structures. The periodic images of each stage's fitted dipole are removed by this study's own model of layered dielectrics. Every functional's start, top and end were solved with a search for lower electronic states. This is one step at one site of one model, and another mechanism can be lower. The energies have no vibrations, tunnelling or temperature.", "known_errors": "Against 10 measured activation energies of H₂'s reaction with dangling bonds and of the H's loss, with zero-point terms, HSE06 was 0.35 eV off on average (16% of their size). That missed our marks, but beat predicting no change between like cases. The others' mean misses were: HISS 0.36 eV (17%), r²SCAN 0.39 eV (18%). At the Si and Ge of a channel, its barriers counted from H₂ in the gas were on average 0.33 eV too low (21%), and its energies to free an H atom 0.48 eV too high (18%). Some of the measured barriers count from H₂ dissolved in the oxide, which could move that first error by 0.1 eV (6%) either way. Those are all in Si, SiGe, SiC or SiO₂, and no other material's, passivant's or step's energy was checked. In 162 cases drawn at random, a wider search from another seed found a top over 0.1 eV lower in r²SCAN for 11, by up to 1.05 eV (65% of its barrier). In 124 cases, VASP's r²SCAN barrier on the same structures differed by 0.01 eV on average (0.9%).", "notes": ["In HSE06 and r²SCAN H263 ends on As9 alone, and not midway in a bond."], "conventions": "The reaction energy is the end's less the start's. Each is this route's own local minimum, with the reactants or the products side by side, and their lowest form can lie well under it. Atoms keep their numbers in the clean stack, but for added ones and the site's own H, which follow those, and z runs across the layers. Each near atom is given in one periodic image, so a bond may cross the cell's edge. An IAO charge is an atom's charge in our DFT code's intrinsic atomic orbitals.", "bonds_in_HSE06": {"broken": ["Ga2–As9", "Ga2–As10", "Ga2–H263"], "formed": ["In3–O118", "As9–H263"]}, "barrier_eV": {"HSE06": 1.48, "HISS": 1.77, "r²SCAN": 1.59, "RPBE": 1.38}, "reverse_barrier_eV": {"HSE06": 0.79, "HISS": 0.92, "r²SCAN": 0.91, "RPBE": 0.9}, "reaction_energy_eV": {"HSE06": 0.69, "HISS": 0.85, "r²SCAN": 0.68, "RPBE": 0.48}, "agreement_of_the_functionals": {"spread_of_the_barrier": "0.39 eV, or 26% of HSE06's barrier", "all_give_the_reaction_energy_one_sign": true}, "paths": {"HSE06": {"distance_along_it_angstrom": [0.0, 1.27, 2.48, 3.56, 4.89, 5.99, 7.12], "uncorrected_energy_eV": [0.0, 0.38, 0.58, 0.7, 1.51, 0.88, 0.7], "lengths_angstrom": {"Ga2–As9": [2.49, 2.58, 3.43, 3.47, 3.41, 4.17, 4.53], "Ga2–As10": [2.59, 3.15, 3.6, 3.74, 3.45, 3.28, 3.16], "Ga2–H263": [1.57, 1.54, 1.52, 1.51, 1.77, 2.9, 3.33], "In3–O118": [3.03, 2.93, 2.87, 3.03, 3.0, 2.87, 2.48], "As9–H263": [3.41, 3.57, 3.54, 3.0, 1.82, 1.52, 1.52]}}, "r²SCAN": {"distance_along_it_angstrom": [0.0, 0.84, 1.76, 2.29, 2.89, 3.56, 3.97], "uncorrected_energy_eV": [0.0, 0.55, 1.6, 1.29, 0.99, 0.73, 0.69], "lengths_angstrom": {"Ga2–As9": [2.48, 2.68, 3.13, 3.37, 3.83, 4.34, 4.54], "Ga2–As10": [2.58, 2.53, 2.7, 2.86, 2.99, 3.11, 3.17], "Ga2–H263": [1.56, 1.54, 1.64, 2.04, 2.58, 3.13, 3.34], "In3–O118": [3.01, 2.94, 2.86, 2.78, 2.64, 2.52, 2.48], "As9–H263": [3.41, 2.72, 1.95, 1.59, 1.52, 1.52, 1.52]}}}, "hydrogen's_vibrations_in_r²SCAN": {"moving_atoms_with_all_others_held": ["H263"], "harmonic_modes_per_cm": {"start": [530, 714, 1876], "top": ["658i", 756, 1427], "end": [547, 602, 2038]}, "zero_point_energy_to_add_eV": {"barrier": {"H": -0.058, "D": -0.041}, "reverse_barrier": {"H": -0.062, "D": -0.044}, "reaction_energy": {"H": 0.004, "D": 0.003}}}, "rates": {"about": "Estimates as (kT/h) exp(−barrier/kT), with any zero-point term above, and with no entropy or tunnelling. They are for atoms that already lie as at that end, so the supply of a reactant isn't in them. A barrier under 0.15 eV has none, nor has a path with no top between its ends, or an end that is held or that lies over a dip. The isotope ratio is from the harmonic partition functions of the modes above. An error of 0.1 eV is a factor of 18 at 125 °C, and of 6 at 400 °C.", "forward at 125 °C": {"log10_per_second": {"HSE06": -5.1, "HISS": -8.8, "r²SCAN": -6.5, "RPBE": -3.8}, "spread_in_decades": 5.0, "rate_over_that_with_D_for_every_moving_H": 1.9}, "forward at 400 °C": {"log10_per_second": {"HSE06": 2.5, "HISS": 0.3, "r²SCAN": 1.7, "RPBE": 3.2}, "spread_in_decades": 2.9, "rate_over_that_with_D_for_every_moving_H": 1.6}, "reverse at 125 °C": {"log10_per_second": {"HSE06": 3.7, "HISS": 2.1, "r²SCAN": 2.2, "RPBE": 2.3}, "spread_in_decades": 1.6, "rate_over_that_with_D_for_every_moving_H": 2.0}, "reverse at 400 °C": {"log10_per_second": {"HSE06": 7.7, "HISS": 6.7, "r²SCAN": 6.8, "RPBE": 6.9}, "spread_in_decades": 1.0, "rate_over_that_with_D_for_every_moving_H": 1.7}}, "electrons_in_HSE06": {"gap of In₀.₅Ga₀.₅As, eV": 0.52, "start": {"iao_charges": {"H263": -0.14, "Ga2": 0.48, "As9": -0.21}}, "top": {"iao_charges": {"H263": 0.01, "Ga2": 0.59, "As9": -0.16}, "localised orbitals over the valence edge of In₀.₅Ga₀.₅As": [{"eV": 0.05, "spin": "both", "filling": 1.0, "largest_shares": {"Ga2": 0.2, "As10": 0.13, "As9": 0.12, "H263": 0.1}}]}, "end": {"iao_charges": {"H263": 0.02, "Ga2": 0.44, "As9": -0.08}, "localised orbitals over the valence edge of In₀.₅Ga₀.₅As": [{"eV": -0.25, "spin": "both", "filling": 1.0, "largest_shares": {"Ga2": 0.24, "As10": 0.18, "In21": 0.06, "O118": 0.05}}]}}, "ends_in_HSE06": {"start": [{"atom": "H263", "bonds_angstrom": {"Ga2": 1.566}}, {"atom": "Ga2", "bonds_angstrom": {"H263": 1.566, "O118": 1.856, "As9": 2.485, "As10": 2.586}, "bond_angles_degrees": [95.0, 97.4, 107.8, 112.9, 120.7, 123.1]}, {"atom": "As9", "bonds_angstrom": {"Ga18": 2.445, "Ga2": 2.485, "In17": 2.596, "In1": 2.641}, "bond_angles_degrees": [98.0, 99.9, 110.5, 110.6, 113.6, 123.6]}], "end": [{"atom": "H263", "bonds_angstrom": {"As9": 1.522}}, {"atom": "Ga2", "bonds_angstrom": {"O118": 1.922}}, {"atom": "As9", "bonds_angstrom": {"H263": 1.522, "Ga18": 2.469, "In17": 2.628, "In1": 2.649}, "bond_angles_degrees": [100.0, 101.7, 110.1, 112.6, 114.9, 115.4]}]}, "near_atoms_in_HSE06_angstrom": {"start": {"H263": [1.07, -0.18, -1.17], "Ga2": [0.02, 0.47, -0.2], "As9": [-0.95, -1.17, 1.4], "O121": [-1.33, -1.29, -1.94], "As10": [1.76, 1.89, 1.08], "O118": [-1.57, 1.22, -0.79], "Al258": [0.03, -1.46, -3.1], "Al197": [-2.42, 0.11, -1.84], "In1": [-2.15, -2.73, -0.36], "O249": [0.05, 0.4, -3.65], "In17": [-2.59, 0.38, 2.68], "Ga18": [0.38, -2.49, 2.96], "O262": [1.86, -1.31, -3.39], "O236": [0.67, -3.25, -2.72], "O119": [-0.9, -4.38, -0.62], "In5": [3.5, -2.78, 0.02], "Al142": [1.8, 0.26, -4.13], "As12": [1.8, -3.96, 1.57], "O153": [3.2, 1.22, -3.38], "In3": [-3.08, 3.77, -0.17], "Al225": [-2.79, 2.79, -3.41], "O183": [-1.13, 3.04, -3.88], "O125": [3.46, -3.12, -2.02], "Al148": [-0.43, 1.69, -4.84], "Al190": [2.37, -3.03, -3.5], "O127": [3.12, 3.7, -2.11], "Al206": [2.54, 2.93, -3.73], "O254": [1.12, 4.15, -3.46], "O205": [1.48, 1.95, -4.96]}, "top, those over 0.1 Å from the start": {"H263": [0.0, 0.0, 0.0], "Ga2": [-0.23, 0.86, -1.53], "As9": [-0.8, -1.08, 1.23], "O121": [-1.32, -1.1, -2.01], "As10": [1.86, 1.75, 1.07], "O118": [-1.98, 1.54, -1.69], "Al258": [0.01, -1.59, -3.12], "Al197": [-2.75, 0.01, -2.22], "In1": [-2.23, -2.73, -0.29], "O249": [0.09, 0.51, -3.51], "In17": [-2.45, 0.4, 2.63], "Al225": [-2.8, 2.65, -3.22]}, "end, those over 0.1 Å from the start": {"H263": [0.04, -0.34, 0.87], "Ga2": [-0.04, 2.01, -1.49], "As9": [-1.0, -1.26, 1.48], "O121": [-1.34, -1.13, -1.88], "As10": [1.83, 1.67, 1.03], "O118": [-1.89, 1.64, -1.15], "Al197": [-2.54, 0.19, -1.9], "O249": [0.02, 0.48, -3.59], "Ga18": [0.43, -2.55, 3.03], "O262": [1.8, -1.25, -3.31], "In3": [-3.05, 3.65, -0.25]}}, "other_routes_in_r²SCAN": ["Both its ends relaxed to the same bonds."], "run_times": ["r²SCAN relaxation in our DFT code (262 atoms): 176 s on 16 vCPUs (AMD EPYC).", "r²SCAN single point with a search for lower states in our DFT code, 4 runs (262 atoms): 114 to 503 s each on 32 vCPUs (AMD EPYC, AMD EPYC 9755, Intel Xeon).", "sketches of the reaction's routes from a model of springs: 5 s on 2 vCPUs (AMD EPYC).", "searches for saddles and their ends with a learned potential, and not DFT (262 atoms): 14 s on one shared H100.", "r²SCAN single point in our DFT code, 2 runs (262 atoms): 149 to 228 s each on 16 vCPUs (AMD EPYC 9755, Intel Xeon).", "r²SCAN relaxation of a reaction's end in our DFT code, 4 runs (262 atoms): 321 to 458 s each on 16 vCPUs (AMD EPYC 9755, Intel Xeon).", "r²SCAN elastic band in our DFT code (262 atoms): 1,391 s on 32 vCPUs (Intel Xeon).", "HSE06 relaxation in our DFT code (262 atoms): 330 s on 32 vCPUs (AMD EPYC).", "HSE06 single point with a search for lower states in our DFT code (262 atoms): 55 s on one H200.", "HSE06 relaxation of a reaction's end in our DFT code (262 atoms): 393 s on 32 vCPUs (Intel Xeon).", "HSE06 relaxation of a reaction's end in our DFT code (262 atoms): 20 s on one H100.", "HSE06 elastic band in our DFT code (262 atoms): 191 s on one H100.", "HSE06 single point with a search for lower states in our DFT code, 3 runs (262 atoms): 935 to 2,165 s each on 60 vCPUs (AMD EPYC).", "HISS single point with a search for lower states in our DFT code, 2 runs (262 atoms): 2,018 to 2,041 s each on 60 vCPUs (AMD EPYC).", "HISS single point with a search for lower states in our DFT code, 2 runs (262 atoms): 70 to 74 s each on one H100.", "RPBE single point with a search for lower states in our DFT code, 4 runs (262 atoms): 92 to 193 s each on 32 vCPUs (AMD EPYC, AMD EPYC 9755, Intel Xeon).", "r²SCAN displacements of hydrogen in our DFT code, 3 runs (262 atoms): 246 to 589 s each on 16 vCPUs (AMD EPYC, AMD EPYC 9R45, Intel Xeon)."]}